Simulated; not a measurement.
{"formula": "Cs4Zn3F10", "space_group": "Cmce", "property": "electronic permittivity and Born charges", "method": {"name": "HSE06 perturbation theory, with the ions held, on the structure from r²SCAN", "program": "dft", "known_error": "In our tests of HSE06 on 19 crystals without moments, the electronic permittivity was typically 2% from the measured one, and at worst 35% too low."}, "notes": ["The indices and the reflectance, at normal incidence, hold well below the gap and above the vibrations, and the polarisability is by Clausius and Mossotti's relation. A single permittivity is a mean over directions, and the single index and the reflectance follow from the mean electronic permittivity. The principal indices are listed lowest first, and the birefringence is their spread.", "Tensors have x along a and y in the plane of a and b, and a Born tensor is that of the atom at its site's listed position, with a row for each direction of the field. An element's sites are numbered in the structure's order.", "The structure's stability wasn't tested in HSE06.", "The remaining notes are on the crystal's structure and ground state.", "The gap of a halide in r²SCAN is typically 25 to 35% too narrow, by our tests."], "structure": {"cell": {"a": 6.199, "b": 14.524, "c": 13.796}, "sites": [["Cs", "8f", 0, 0.0446, 0.3612], ["Cs", "8f", 0, 0.2442, 0.1091], ["Zn", "4a", 0, 0, 0], ["Zn", "8f", 0, 0.1208, 0.8444], ["F", "8e", 0.25, 0.3873, 0.25], ["F", "8f", 0, 0.0247, 0.145], ["F", "8f", 0, 0.2467, 0.352], ["F", "16g", 0.2143, 0.0995, 0.9626]], "relaxed_in": "r²SCAN", "starting_structure": "a measured one from the Crystallography Open Database"}, "values": {"electronic_permittivity": 2.27, "refractive_index": 1.51, "principal_refractive_indices": [1.505, 1.507, 1.507], "birefringence": 0.003, "reflectance_below_the_gap": 0.041, "electronic_polarisability_Å3_per_formula_unit": 22.0, "electronic_permittivity_tensor": [[2.27, 0, 0], [0, 2.27, 0], [0, 0, 2.26]], "born_charges_e": [{"site": "Cs1", "mean": 1.36, "tensor": [[1.38, 0, 0], [0, 1.36, 0.08], [0, 0.09, 1.33]]}, {"site": "Cs2", "mean": 1.34, "tensor": [[1.37, 0, 0], [0, 1.4, 0.13], [0, 0.11, 1.25]]}, {"site": "Zn1", "mean": 2.15, "tensor": [[2.04, 0, 0], [0, 2.14, -0.23], [0, -0.25, 2.28]]}, {"site": "Zn2", "mean": 2.24, "tensor": [[2.25, 0, 0], [0, 2.18, -0.09], [0, -0.09, 2.29]]}, {"site": "F1", "mean": -1.23, "tensor": [[-1.43, 0, 0.36], [0, -0.94, 0], [0.38, 0, -1.31]]}, {"site": "F2", "mean": -1.2, "tensor": [[-1.03, 0, 0], [0, -1.22, -0.03], [0, 0, -1.36]]}, {"site": "F3", "mean": -1.18, "tensor": [[-1.09, 0, 0], [0, -1.51, 0.03], [0, 0.05, -0.96]]}, {"site": "F4", "mean": -1.2, "tensor": [[-1.24, -0.12, -0.07], [-0.1, -1.18, 0.11], [-0.08, 0.11, -1.19]]}]}, "ground_state": {"method": "r²SCAN", "program": "dft", "energy_above_hull_meV_per_atom": 0, "magnetic_order": "none"}, "run_times": {"this_property": ["HSE06 single point (34 atoms, 6 k-points): 31 s on 16 vCPUs (Intel Xeon).", "HSE06 DFPT permittivity and Born charges with their ground state (34 atoms, 6 k-points, further k-points of its own for the field's response): 2.6 min on 32 vCPUs (Intel Xeon).", "Together these used 91 vCPU-minutes."]}}